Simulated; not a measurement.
{"formula": "InAlAs2", "space_group": "I-42d", "property": "point defect", "of": {"defect": "interstitial H"}, "method": {"name": "r²SCAN+rVV10 supercell at one k-point, searched from several starting structures in PBEsol, corrected for its size, and set against HSE06's band edges", "program": "VASP 6.6.1, with our DFT code for the band edges and the permittivity, and pydefect 0.10.1 for the correction", "known_error": "Hydrogen's levels were 0.07 eV from measured ones on average in eight semiconductors; formation energies were 0.5 eV off for Schottky and Frenkel pairs, nearly all in halides, and a like calculation of neutral oxygen vacancies was 0.8 eV off."}, "notes": ["Charges from +1 to −1 were calculated, in a supercell of 48 atoms whose images lie 11.0 Å apart. There, at one mean-value k-point, away from Γ, VASP relaxed ten defect structures with PBEsol, and then, with r²SCAN+rVV10, the best at each charge that the defect held. A relaxation stops, often at its first step in the second functional, once it is predicted to gain under 4 meV more in the first or 8 meV in the second, and that gain is counted. One that runs out of steps may have up to 50 meV left. The size correction (after Kumagai and Oba) uses a static permittivity of 12.2 to 12.3 by axis.", "H₂ is taken as no richer than at 1000 K and 1 bar, and all else is at 0 K.", "Only its likeliest places were calculated, so a lower one may have been missed. Only the nearest neighbours are listed, so longer bonds may be left out.", "The remaining notes are on the crystal's structure and ground state.", "The gap in r²SCAN+rVV10 is typically 20 to 30% too narrow, by our tests."], "structure": {"cell": {"a": 5.871, "c": 11.689}, "sites": [["In", "4a", 0, 0, 0], ["Al", "4b", 0, 0, 0.5], ["As", "8d", 0.2761, 0.25, 0.125]], "relaxed_in": "r²SCAN+rVV10", "starting_structure": "a calculated one from the Alexandria database"}, "values": {"host_band_gap_eV": 1.64, "stable_charges": [1, -1], "transition_levels": [{"charges": "+1/-1", "above_valence_band_eV": 0.94, "below_conduction_band_eV": 0.7}], "formation_energy_with_fermi_level_at_valence_band_top_eV": {"+1": 1.08, "-1": 2.96}, "formation_energy_with_fermi_level_in_mid_gap_eV": 1.9, "growth_for_these_energies": {"favours_the_defect": "most", "chemical_potentials_from_elements_at_0_K_eV": {"H": -0.71}, "in_equilibrium_with": ["H₂ gas at 1000 K and 1 bar"]}}, "ground_state": {"method": "r²SCAN+rVV10", "program": "our DFT code", "energy_above_hull_meV_per_atom": 0, "magnetic_order": "none"}, "notes_on_the_results": {"notes": ["Aligned by the mean electrostatic potential, HSE06's valence-band top lies 0.19 eV below r²SCAN+rVV10's, and its conduction-band bottom 0.11 eV above r²SCAN+rVV10's, whose gap is 1.34 eV with the supercell's settings. Unless it is said below, a deep level stays put while those edges move, so its depth changes by that edge's shift.", "The level (+1/−1) takes more than one electron at once (negative U), and there the charge 0 lies 0.50 eV higher with its electron self-trapped (and its self-interaction taken out).", "At a charge of +1, it has 1 As at 1.51 Å. At a charge of −1, it has 2 Al at 1.81 to 1.91 Å.", "The following capture's numbers are only for information, and aren't settled, since one of its two states is never stable. At a charge of 0 the defect can capture a hole from the valence-band top, which frees 1.44 eV. The atoms then move, by 3.9 amu^½ Å in mass-weighted distance, and give 0.38 eV to phonons, so the emission peaks at 1.06 eV. Of that relaxation, 0.04 eV is the correction for the cell's size, mostly for the ions' polarisation beyond it. The motion and its forces are only those within the cell. By the forces that set off that motion, the phonons' mean energy is 133 meV, and so the Huang–Rhys factor is 2.9. That makes the band 0.53 eV wide at half its height in the cold, and 0.53 eV at 300 K. The two states' parabolas cross 0.74 eV up, which is the classical barrier to capture without light. Any error in HSE06's gap passes into these energies. This capture is at the level (+1/0), 1.44 eV above the valence-band top and 0.20 eV below the conduction-band bottom. That isn't among the levels above, since the state at a charge of 0 misses being stable by 0.50 eV where it comes nearest. In that state the electron traps itself. 31% of its orbital is on one As, with 28% on one In nearby. The As's bond to H, of 1.51 Å, lengthens by 0.19 Å, its 2 bonds to Al, of 2.47 Å, shorten by 0.05 Å, and its bond to In, of 2.67 Å, shortens by 0.05 Å. The As moves 0.24 Å relative to those neighbours.", "With the Fermi level at the valence-band top, the formation energy is 2.52 eV at a charge of 0. By these runs that charge is never stable.", "The remaining notes are on the crystal's structure and ground state.", "An estimate puts this formula's other structure higher. It rests on a stored DFT result in our DFT code's r²SCAN, shifted by a fit to the scale of our DFT code's r²SCAN+rVV10. Only the shift depends on a structure that a learned potential relaxed."]}, "run_times": {"this_property": ["Our DFT code, r²SCAN single point, 2 runs (8 atoms): 7 s (75 k-points) and 9 s (200 k-points) on 4 vCPUs (AMD EPYC).", "Our DFT code, r²SCAN single point with band energies, 3 runs (8 atoms): from 5 s (5×5×5 k-mesh, bands at 4 k-points) to 12 s (75 k-points, bands at 49 k-points) on 4 vCPUs (AMD EPYC), summing to 26 s.", "Our DFT code, HSE06 single point with band energies (8 atoms, 75 k-points, bands at 3 k-points): 39 s on 16 vCPUs (AMD EPYC).", "Our DFT code, r²SCAN DFPT Γ-point phonons, permittivity and Born charges with their ground state (8 atoms, 147 k-points, 8×8×8 k-mesh for the density and further k-points of its own for the field's response): 49 s on 16 vCPUs (AMD EPYC).", "pydefect, finite-size charge corrections, 14 runs: 2 to 3 s each on 4 vCPUs, summing to 31 s.", "Its runs, timed or not, include those on the perfect crystal, and any on an element, but not those behind its hull of competing phases."]}}